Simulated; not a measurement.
{"formula": "CaBi4O9", "space_group": "P2/c", "property": "point defect", "of": {"defect": "O vacancy", "site": ["O", "2f", 0.5, 0.4274, 0.25]}, "method": {"name": "r²SCAN supercell at one k-point, searched from several starting structures in PBEsol, corrected for its size, and set against HSE06's band edges", "program": "VASP 6.6.1, with our DFT code for the band edges and the permittivity, and pydefect 0.10.1 for the correction", "known_error": "Seven anion vacancies' levels were 0.6 eV from measured ones on average; formation energies were 0.5 eV off for Schottky and Frenkel pairs, nearly all in halides, and a like calculation of neutral oxygen vacancies was 0.8 eV off."}, "notes": ["The remaining notes are on the crystal's structure and ground state.", "The gap in r²SCAN is typically 20 to 30% too narrow, by our tests."], "caution": "Some of these results are doubtful; see the notes after them.", "values": {"host_band_gap_eV": 2.19, "stable_charges": [2, 0, -1, -2], "further_charges_may_be_stable": true, "transition_levels": [{"charges": "+2/0", "above_valence_band_eV": 1.28, "below_conduction_band_eV": 0.92}, {"charges": "0/-1", "above_valence_band_eV": 1.56, "below_conduction_band_eV": 0.64}, {"charges": "-1/-2", "above_valence_band_eV": 1.94, "below_conduction_band_eV": 0.26}], "formation_energy_with_fermi_level_at_valence_band_top_eV": {"+2": -1.57, "0": 0.99, "-1": 2.54, "-2": 4.48}, "formation_energy_with_fermi_level_in_mid_gap_eV": 0.62, "growth_for_these_energies": {"chemical_potentials_from_elements_at_0_K_eV": {"O": -0.04}, "in_equilibrium_with": ["the phases into which the crystal would decompose, in its place", "solid Bi₄O₇ from the Materials Project", "solid BiO₂ from the Materials Project"]}, "unpaired_electrons": {"+2": 0, "0": 0, "-1": 1, "-2": 0}, "capture_of_a_carrier": {"charge_before": -1, "captures": "hole", "zero_phonon_line_eV": 1.56, "relaxation_energy_eV": 0.72, "mean_phonon_energy_meV": 51, "huang_rhys_factor": 14.0, "classical_barrier_to_nonradiative_capture_eV": 0.25, "emission_peak_if_radiative_eV": 0.84, "emission_width_at_300_K_eV": 0.52}}, "structure": {"cell": {"a": 8.248, "b": 5.712, "c": 11.406, "beta": 129.98}, "sites": [["Ca", "2e", 0, 0.2399, 0.25], ["Bi", "4g", 0.202, 0.2992, 0.0497], ["Bi", "4g", 0.3882, 0.2491, 0.8541], ["O", "2f", 0.5, 0.4274, 0.25], ["O", "4g", 0.1062, 0.4219, 0.6372], ["O", "4g", 0.1792, 0.0747, 0.1744], ["O", "4g", 0.2694, 0.047, 0.9523], ["O", "4g", 0.2896, 0.4846, 0.4449]], "relaxed_in": "r²SCAN", "starting_structure": "a calculated one from the Materials Project"}, "ground_state": {"method": "r²SCAN", "program": "our DFT code", "energy_above_hull_meV_per_atom": 26, "magnetic_order": "none"}, "notes_on_the_results": {"notes": ["From another starting structure this defect rearranged the whole cell, so a lower form exists, its energies are upper limits, and its levels may be wrong.", "Charges from +2 to −2 were calculated, in a supercell of 56 atoms whose images lie 10.0 Å apart. There, at one mean-value k-point, away from Γ, VASP relaxed 17 defect structures with PBEsol, and then, with r²SCAN, the best at each charge that the defect held. A relaxation stops, often at its first step in the second functional, once it is predicted to gain under 4 meV more in the first or 8 meV in the second, and that gain is counted. One that runs out of steps may have up to 50 meV left. The size correction (after Kumagai and Oba) uses a static permittivity of 21 to 30 by axis. Of three sites it is on the one that is lowest at a charge of 0, by 0.02 and 0.13 eV in PBEsol. Its other charges were started only there, and on another site its levels may differ. Of the five sites that O has, only three were calculated.", "Aligned by the mean electrostatic potential, HSE06's valence-band top lies 0.52 eV below r²SCAN's, and its conduction-band bottom 0.26 eV above r²SCAN's, whose gap is 1.41 eV with the supercell's settings. These values leave out spin–orbit coupling, which narrows the ground state's gap by 0.05 eV. Unless it is said below, a deep level stays put while those edges move, so its depth changes by that edge's shift.", "The level (+2/0) is where those two charges cross, but the charge +1 may be stable between them, since its electron might trap itself in so polar a crystal, and no distortion that would trap it was calculated. The charge of 0 may not be stable at all, since the state at a charge of +1 may lie lower.", "At a charge of 0, its 2 nearest Bi (at first 2.14 Å away) move by up to 0.5 Å outwards, and 4 atoms have between them formed 2 Bi–O bonds of 2.25 to 2.28 Å. At a charge of −1, with one unpaired electron and 66% of the atoms' spin on four O, its 2 nearest Bi (at first 2.14 Å away) move by up to 0.4 Å outwards, and 4 atoms have between them formed 2 Bi–O bonds of 2.25 to 2.35 Å. At a charge of +2, its 2 nearest Bi (at first 2.14 Å away) move about 0.5 Å outwards, and 4 atoms have between them formed 2 Bi–O bonds of 2.31 Å. At a charge of −2, its 2 nearest Bi (at first 2.14 Å away) move about 0.15 Å inwards.", "By these energies the crystal can't form from O₂ at 1000 K and 1 bar (−1.10 eV for O), so, of the growths that its competing phases allow, the one that needs the least of that gas is taken, whether or not it is the best. These energies put the crystal 26 meV per atom above its competing phases of other formulas, which is within the functional's error, so it is taken as level with them, which narrows the chemical potentials' range or fixes them.", "At a charge of −1 the defect can capture a hole from the valence-band top, which frees 1.56 eV. The atoms then move, by 2.5 amu^½ Å in mass-weighted distance, and give 0.72 eV to phonons, so the emission peaks at 0.84 eV. Of that relaxation, 0.20 eV is the correction for the cell's size, mostly for the ions' polarisation beyond it. The motion and its forces are only those within the cell. By the forces that set off that motion, the phonons' mean energy is 51 meV, and so the Huang–Rhys factor is 14. That makes the band 0.45 eV wide at half its height in the cold, and 0.52 eV at 300 K. The two states' parabolas cross 0.25 eV up, which is the classical barrier to capture without light. Any error in HSE06's gap passes into these energies. Stiff modes rule the phonons' mean energy, so the Huang–Rhys factor is a lower bound. In our tests in GaN, this method's emission peaks were 0.15 to 0.9 eV too low.", "That near the conduction-band bottom, and at so high a charge, (−1/−2) may not lie in the gap at all, given the error of the correction for the cell's size.", "These further numbers aren't settled. A state at a charge of +1 isn't counted, since a carrier might trap itself more deeply. If it is counted, then by r²SCAN's own states, at +2, +1, 0, −1 and −2, the metastable (+2/+1) lies 0.79 eV below the conduction-band bottom.", "With the Fermi level less than 0.78 eV above the valence-band top its energy is below zero, so it would form until it had pushed the Fermi level back.", "The level (−1/−2) lies inside r²SCAN's own conduction band, and would leave the gap if it moved with that edge to HSE06's. By this method, the last electron at a charge of −2 is bound hardly more deeply, if at all, than one that traps itself in the perfect crystal, which gains 0.45 eV with its self-interaction avoided. So it may belong or pass to the host, and that charge may not be stable.", "The remark that a lower form exists rests on a run at a charge of −4, beyond the charges that were calculated here. So a further charge may be stable, but that doesn't show a lower form at any of these."]}, "run_times": {"this_property": ["Our DFT code, r²SCAN single point (28 atoms, 24 k-points): 11 s on 4 vCPUs (Intel Xeon 6975P-C).", "Our DFT code, HSE06 single point with band energies (28 atoms, 48 k-points, bands at 2 k-points): 2.9 min on 32 vCPUs (AMD EPYC).", "Our DFT code, r²SCAN single point with band energies (28 atoms, 48 k-points, bands at 4 k-points): 22 s on 4 vCPUs (AMD EPYC 9R14).", "Our DFT code, r²SCAN DFPT Γ-point phonons, permittivity and Born charges with their ground state (28 atoms, 48 k-points, further k-points of its own for the field's response): 8 s on one H100 GPU.", "pydefect, finite-size charge corrections, 17 runs: 2 s each on 4 vCPUs (Intel Xeon), summing to 34 s.", "Its runs, timed or not, include those on the perfect crystal, and any on an element, but not those behind its hull of competing phases."]}}